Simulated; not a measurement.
{"formula": "Ca2Cu4Sn3Ge", "space_group": "P-4m2", "property": "band gap", "method": {"name": "HSE06, without phonons or spin–orbit coupling", "program": "dft", "known_error": "In our tests HSE06 closed several narrow gaps, of up to 0.3 eV, and an optical one of 0.75 eV. A zero can also be false where the real crystal has a lower symmetry."}, "values": {"band_gap_eV": 0.0, "band_gap_with_spin_orbit_eV": null}, "structure": {"cell": {"a": 4.337, "c": 10.7}, "sites": [["Ca", "2g", 0, 0.5, 0.248], ["Cu", "1a", 0, 0, 0], ["Cu", "1b", 0.5, 0.5, 0], ["Cu", "2g", 0, 0.5, 0.63], ["Sn", "1c", 0.5, 0.5, 0.5], ["Sn", "2g", 0, 0.5, 0.8676], ["Ge", "1d", 0, 0, 0.5]], "relaxed_in": "r²SCAN", "starting_structure": "a calculated one from the Alexandria database"}, "ground_state": {"method": "r²SCAN", "program": "dft", "energy_above_hull_meV_per_atom": 58, "band_gap_eV": 0.0, "band_gap_with_spin_orbit_eV": 0.0, "magnetic_order": "none"}, "notes_on_the_results": {"notes": ["HSE06 with spin–orbit coupling wasn't run, since so plain a metal would have no gap with it either."]}, "run_times": {"this_property": ["HSE06 single point with band energies (10 atoms, 72 k-points, bands at 5 k-points): 37 s on 16 vCPUs (AMD EPYC)."]}}